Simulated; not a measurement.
{"formula": "RuRhAl2", "space_group": "P4/mmm", "property": "Bader charges", "method": {"name": "r²SCAN, with Bader's analysis of the density", "program": "our DFT code", "known_error": "In our tests on over 100 crystals, our DFT code's and VASP's mean charges of an element differed by 0.01 e in the median, and by about 0.3 e at most, in perchlorates, where our DFT code's match a calculation with all the electrons."}, "notes": ["A Bader charge is not an oxidation state: in a salt it's usually smaller, and in an alloy it also counts how the atoms share the space.", "Our own script averages the atoms' charges, and gives any maximum of the density on a bond between two like atoms of a non-metal or metalloid to those atoms.", "Electrons between the atoms, as in an electride, count as an atom's unless the density has a maximum there."], "structure": {"cell": {"a": 4.202, "c": 2.989}, "sites": [["Ru", "1a", 0, 0, 0], ["Rh", "1c", 0.5, 0.5, 0], ["Al", "2e", 0, 0.5, 0.5]], "relaxed_in": "r²SCAN", "starting_structure": "a calculated one from the Open Quantum Materials Database"}, "values": {"mean_charges_e": {"Ru": -2.16, "Rh": -2.0, "Al": 2.08}, "mean_basin_volumes_Å3": {"Ru": 21.9, "Rh": 21.0, "Al": 4.9}}, "ground_state": {"method": "r²SCAN", "program": "our DFT code", "energy_above_hull_meV_per_atom": 8, "magnetic_order": "none"}, "notes_on_the_results": {"notes": ["The remaining notes are on the crystal's structure and ground state.", "The crystal lies 8 meV per atom above another structure of this formula, one from the Materials Project in space group Fm-3m."]}, "run_times": {"this_property": ["Our DFT code, r²SCAN single point with Bader charges (4 atoms, 3,872 k-points): 16 s on 4 vCPUs (AMD EPYC)."]}}